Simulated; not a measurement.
{"formula": "C3H3NOS2", "space_group": "P2_1/c", "property": "effective masses", "method": {"name": "r²SCAN+rVV10 without spin–orbit coupling or phonons, as the bare bands' conductivity masses, averaged over each edge's carriers at 300 K", "program": "The DFT code and BoltzTraP2 26.3.1"}, "notes": ["A carrier's mass is the harmonic mean over directions.", "The distance to the next band is the least at one k-point, among the states within 0.1 eV of the edge.", "The remaining notes are on the crystal's structure and ground state.", "In a crystal of molecules, the gap in r²SCAN+rVV10 was typically 35 to 45% narrower than by G₀W₀ in our tests."], "values": {"electron_mass_mₑ": 3.8, "electron_masses_by_direction_mₑ": {"at 18° from [10−1]": 2.4, "at 7° from [101]": 4.1, "along b": 7.2}, "electron_density_of_states_mass_mₑ": 4.2, "effective_density_of_conduction_states_at_300_K_per_cm3": 2.2e+20, "conduction_bottom_at": "Γ", "distance_to_the_next_conduction_band_eV": 0.0, "hole_mass_mₑ": 5.5, "hole_masses_by_direction_mₑ": {"at 19° from the normal to the bc plane": 3.5, "along b": 6.3, "at 19° from c": 9.6}, "hole_density_of_states_mass_mₑ": 5.5, "effective_density_of_valence_states_at_300_K_per_cm3": 3.2e+20, "valence_top_at": "Γ", "distance_to_the_next_valence_band_eV": 0.0}, "structure": {"cell": {"a": 7.147, "b": 7.484, "c": 10.767, "beta": 117.21}, "sites": [["C", "4e", 0.0051, 0.1247, 0.3646], ["C", "4e", 0.2293, 0.6625, 0.6281], ["C", "4e", 0.384, 0.7087, 0.2304], ["H", "4e", 0.0978, 0.1405, 0.9849], ["H", "4e", 0.4825, 0.7245, 0.8294], ["H", "4e", 0.486, 0.6556, 0.1884], ["O", "4e", 0.2783, 0.5256, 0.5885], ["N", "4e", 0.0262, 0.7187, 0.5828], ["S", "4e", 0.2316, 0.5325, 0.2548], ["S", "4e", 0.2381, 0.0345, 0.4096]], "relaxed_in": "r²SCAN+rVV10", "starting_structure": "a measured one from the Crystallography Open Database"}, "ground_state": {"method": "r²SCAN+rVV10", "program": "dft", "energy_above_hull_meV_per_atom": 171, "magnetic_order": "none"}, "notes_on_the_results": {"on_the_method": {"known_error": "We have no test on crystals of molecules or on bands as narrow as its electrons' and holes', whose masses depend strongly on the functional, and whose real carriers often hop as small polarons."}}, "run_times": {"this_property": ["r²SCAN+rVV10 single point with band energies, 5 runs (40 atoms, 24 k-points): from 8 s (bands at 33 k-points) to 41 s (bands at 320 k-points) on 16 vCPUs, summing to 2.1 min.", "BoltzTraP2, band interpolation and Boltzmann transport (40 atoms, 10 bands, 484 irreducible k-points): 5 s on 4 vCPUs (AMD EPYC).", "Together these used 33 vCPU-minutes."]}}